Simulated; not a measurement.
{"formula": "SrAu2Ge2", "space_group": "I4/mmm", "property": "Seebeck coefficient against doping and temperature", "of": {"carriers": "holes"}, "method": {"name": "Boltzmann equation at a constant relaxation time, on HSE06's bands with spin–orbit coupling, as our own script fitted them to its levels and r²SCAN's", "program": "The DFT code and BoltzTraP2 26.3.1", "known_error": "In our tests on five undoped semimetals at 300 K, it had the wrong sign in two, and missed the measured coefficients by 8 to 79 μV/K, while it gave another, Fe₂VAl, a false gap of about 1 eV. In later tests with the DFT code on ScAs and WSi₂, whose bands overlap by over 1 eV, it had the right signs, and missed their small coefficients by up to 7 μV/K. Our only test on a doped crystal whose bands overlap by over 0.1 eV in r²SCAN was Cu₃SbSe₄, which is really a semiconductor, and there it missed measured coefficients by up to 370 μV/K."}, "notes": ["Each mass is that of one parabolic band with as many holes and the same conductivity or Seebeck coefficient. Those are of the holes alone, and count the undoped crystal's own among them. The Seebeck mass is null where no such band was found.", "The values without an axis are for grains of all orientations side by side.", "While one sign of carrier conducts, the coefficient depends on how the relaxation time changes with energy, and not on its length. The second set of values has scattering in proportion to the density of states, which in doped crystals missed measurements by more, nearly always falling short, and sometimes had the wrong sign. Among undoped semimetals it had the measured sign in CoSi, NbP, NbAs, TaAs and ScAs, but on r²SCAN's bands not in Fe₂VAl.", "Doping only moves the Fermi level in the static crystal's bands, which is crude at 10²¹ per cm³. Phonon drag and polarons are left out, and whether the crystal can be so doped or so heated isn't calculated."], "caution": "Some of these results are doubtful; see the notes after them.", "values": {"seebeck_coefficient_microvolt_per_K": null}, "structure": {"cell": {"a": 4.549, "c": 10.365}, "sites": [["Sr", "2a", 0, 0, 0], ["Au", "4d", 0, 0.5, 0.25], ["Ge", "4e", 0, 0, 0.3789]], "relaxed_in": "r²SCAN", "starting_structure": "a measured one from the Crystallography Open Database"}, "ground_state": {"method": "r²SCAN", "program": "dft", "energy_above_hull_meV_per_atom": 0, "magnetic_order": "none"}, "notes_on_the_results": {"notes": ["The interpolation misses further points by about 23 meV, which is more than our check allows. So the figures are only a guide, and aren't counted as this crystal's values.", "The bands are r²SCAN's, corrected by a fit to HSE06's own levels at 54 k-points. Near the edges the fit misses a point that is left out of it by about 12 meV, on average.", "The bands have an overlap of 3.30 eV, against an overlap of 2.92 eV in r²SCAN with spin–orbit coupling. A narrow gap or an overlap can change much with the method, and these results with it.", "Within 0.3 eV of their top, the valence bands have maxima at a point near k = (0.14, 0.14, 0.79) (8 valleys). Here k is in the reciprocal axes of the conventional cell. Valleys with a barrier of under 15 meV between them count as one.", "BoltzTraP2 interpolated the bands from 783 k-points that symmetry leaves distinct, and misses further points in and around the overlap by about 23 meV.", "If the real crystal has a gap, even HSE06 may leave it too narrow or closed, since the structure was relaxed without one, which can move the bonds that set it.", "The undoped crystal's own electrons and holes change the coefficient by 10 μV/K or more up to 10²¹ per cm³ at 300 K, up to 10²¹ at 600 K and up to 10²¹ at 900 K, and the second set's often at heavier doping and lower temperature too. Those values, of which some even have their sign reversed, hang on the overlap, and on giving electrons and holes the same relaxation time.", "The undoped values hang on the overlap, and the coefficient above all on the assumption that electrons and holes have the same relaxation time.", "No doping that was calculated gives the coefficient the carriers' own sign, so they have no power factor."]}, "run_times": {"this_property": ["r²SCAN+SOC single point with band energies, 10 runs (5 atoms, 512 k-points): from 10 s (bands at 12 k-points) to 29 s (bands at 129 k-points) on 16 vCPUs (AMD EPYC), summing to 3.0 min.", "Gaussian-process model of a hybrid's correction to the bands, 4 runs: 1 to 2 s each on 4 vCPUs (AMD EPYC), summing to 5 s.", "HSE06+SOC single point with band energies, 3 runs (5 atoms, 75 k-points, light settings): from 4.0 min (bands at 12 k-points) to 5.1 min (bands at 18 k-points) on 16 vCPUs (AMD EPYC), summing to 13 min.", "BoltzTraP2, band interpolation and Boltzmann transport (5 atoms, 7 bands, 783 irreducible k-points): 31 s on 4 vCPUs (AMD EPYC).", "BoltzTraP2, band interpolation and search for valleys (5 atoms, 7 bands, 783 irreducible k-points): 24 s on 4 vCPUs (AMD EPYC).", "Together these used 4.4 vCPU-hours."]}}